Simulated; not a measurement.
{"formula": "Cu2Hg0.75Co0.25SnS4", "space_group": "I-42m", "property": "random alloy", "of": {"alloy": "Cu2Hg1-xCoxSnS4", "x": 0.25}, "method": {"name": "r²SCAN on a special quasirandom cell of 128 atoms, at 0 K and without the entropy of mixing; the gap is HSE06's without spin–orbit coupling, from that cell's highest filled level to its lowest empty one", "program": "The DFT code, and icet 4.0 for the arrangement", "known_error": "We have no test on such alloys, and in our tests on seven alloys with a gap and no moments, whose interaction parameters were between 0 and 0.25 eV, those lay 0.03 eV from measured or fitted values on average, usually above."}, "notes": ["In our tests two codes' mixing energies differed by up to 1.3 meV per atom, which here would be 0.06 eV in the interaction parameter.", "Without a U, r²SCAN's gap in a compound with moments on an open d shell can be several times too narrow, or missing.", "r²SCAN can choose the wrong magnetic order for an end member, or give one to a crystal that really has none.", "Spin–orbit coupling is left out, which may narrow the gap.", "The cell holds only 4 Co atoms, so it is a rough stand-in for a random alloy.", "The distances are means over each shared site's 4 nearest atoms."], "structure": {"cell": {"a": 5.527, "c": 10.905}, "sites": [["Cu", "4d", 0, 0.5, 0.25], [{"Hg": 0.75, "Co": 0.25}, "2a", 0, 0, 0], ["Sn", "2b", 0, 0, 0.5], ["S", "8i", 0.2456, 0.2456, 0.3614]], "relaxed_in": "r²SCAN", "starting_structure": "one between the relaxed Cu2HgSnS4 and Cu2CoSnS4, both begun in the structure of Cu2HgSnS4, which is a calculated one from the Materials Project"}, "values": {"band_gap_eV": null, "mixing_energy_meV_per_atom": 4.0, "interaction_parameter_eV_per_shared_site": 0.171, "formation_energy_eV_per_atom": -0.402, "net_spin_moment_μB_per_atom": 0.0, "mean_sizes_of_spin_moments_in_atomic_spheres_μB": {"Co": 2.28}, "density_g_per_cm3": 5.38, "volume_Å3_per_atom": 20.82, "volume_above_vegards_law_percent": -0.1, "mean_nearest_neighbour_distances_Å": {"Hg–S": 2.56, "Co–S": 2.31}}, "ground_state": {"method": "r²SCAN", "program": "dft", "energy_above_hull_meV_per_atom": 11}, "notes_on_the_results": {"notes": ["Its gap in HSE06 has no value. The magnetic cell is over our size limit for HSE06, of about 1370 valence electrons.", "Among measured and predicted phases the hull is of Cu3SnS4 (I-42m), SnS2 (P-3m1), CuCo2S4 (Fd-3m), HgS (P3_221) and Hg, and lies 7 meV per atom below the end members in this structure, from which the mixing energy is taken.", "The cell's spins were started in the antiferromagnetic order that was found for Cu2CoSnS4. No other start was tried, so a lower state may exist, and a real alloy's spins may be disordered. The mixing energy is taken from each end member's own lowest state, which for Cu2HgSnS4 has no moments.", "The structure is the supercell's average, in Cu2HgSnS4's symmetry, and the atoms lie up to 0.21 Å from its sites. A learned potential took the relaxation's first steps, and DFT finished it.", "The formation energy is relative to fcc Cu, ferromagnetic fcc Co (lower in r²SCAN than its usual form), solid Hg, grey Sn and orthorhombic S₈."]}, "run_times": {"this_property": ["r²SCAN single point, 5 runs (8 atoms): from 10 s (200 k-points, light settings) to 21 s (600 k-points) on 4 vCPUs (AMD EPYC), summing to 73 s.", "r²SCAN relaxation (8 atoms, 245 k-points, 4 steps): 21 s on 4 vCPUs (AMD EPYC).", "r²SCAN single point with band energies, 3 runs (8 atoms, 245 k-points): from 10 s (bands at 11 k-points) to 24 s (bands at 115 k-points) on 4 vCPUs (AMD EPYC), summing to 44 s.", "r²SCAN single point with band energies (8 atoms, 245 k-points, bands at 394 k-points): 19 s on 16 vCPUs (AMD EPYC).", "r²SCAN single point with density of states (8 atoms, 147 k-points, 1,176-point k-mesh for the density of states): 19 s on 4 vCPUs (AMD EPYC).", "r²SCAN+SOC single point with density of states (8 atoms, 147 k-points, 1,176-point k-mesh for the density of states): 47 s on 16 vCPUs (AMD EPYC).", "r²SCAN+SOC single point with band energies (8 atoms, 147 k-points, bands at 10 k-points): 12 s on 16 vCPUs (AMD EPYC).", "The learned potential PET-OMat, first guess at the structure, which DFT may not use (8 atoms): 8 s on 4 vCPUs (AMD EPYC).", "r²SCAN single point, 11 runs: from 5 s (8 atoms, 75 k-points, light settings) to 28 s (16 atoms, 64 k-points, spin-polarised, light settings) on 4 vCPUs (AMD EPYC), summing to 3.0 min.", "r²SCAN single point, 2 runs (16 atoms, spin-polarised): 13 s (64 k-points, light settings) and 24 s (128 k-points) on 16 vCPUs (AMD EPYC).", "r²SCAN single point (128 atoms, 48 k-points, spin-polarised): 19 min on 32 vCPUs (Intel Xeon).", "r²SCAN relaxation, 2 runs (8 atoms, spin-polarised, 5 steps): 17 s (75 k-points) and 20 s (147 k-points) on 4 vCPUs (AMD EPYC).", "r²SCAN relaxation (128 atoms, 3×3×3 k-mesh, spin-polarised, 4 steps): 11 min on 32 vCPUs (AMD EPYC).", "r²SCAN single point with band energies, 2 runs (16 atoms, 128 k-points, spin-polarised): 38 s (bands at 41 k-points) and 66 s (bands at 143 k-points) on 16 vCPUs (AMD EPYC).", "r²SCAN single point with band energies, 2 runs (128 atoms, 48 k-points, spin-polarised): 14 min (bands at 34 k-points) and 31 min (bands at 49 k-points) on 32 vCPUs.", "The learned potential PET-OMat, relaxations of the shaken end members, with the choice of their supercell (128 atoms): 53 s on 4 vCPUs (AMD EPYC).", "icet and the learned potential PET-OMat, search for a special quasirandom structure, and its relaxation to start DFT from (128 atoms): 67 s on 4 vCPUs (AMD EPYC).", "Together these used 41 vCPU-hours.", "Of these, the runs added for a random alloy's supercell (methods run: r²SCAN, a learned potential) used 41 vCPU-hours.", "A calculation may also rest on runs that weren't added for it.", "Its runs, timed or not, include those on its pure end members."]}}